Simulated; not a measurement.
{"material": "A free film of monoclinic (P2₁/c) ZrO2 with (110) faces, 8 layers of cations thick, at its crystal's own lattice, with 3 × (O added as a peroxide) on each face of the cell", "series": ["A free film of monoclinic (P2₁/c) ZrO2 with (110) faces, 8 layers of cations thick, at its crystal's own lattice, with both faces ended alike. What changes is the ending.", "A free film of a compound in the phase monoclinic (P2₁/c) with (110) faces, 8 layers of cations thick, at its crystal's own lattice, with 3 × (O added as a peroxide) on each face of the cell. What changes is the compound.", "A free film of ZrO2 with faces that come from the fluorite cube's {110}, 8 layers of cations thick, at its crystal's own lattice, with 3 × (O added as a peroxide) on each face of the cell. What changes is the phase and its face.", "A free film of monoclinic (P2₁/c) ZrO2 with (110) faces, 8 layers of cations thick, at its crystal's own lattice, with n × (O added as a peroxide) on each face of the cell. What changes is the number n."], "method": "Plane-wave PAW DFT in VASP 6.6.1, with static nuclei and a 600 eV cutoff, on a neutral periodic film of Zr16O38 with 14 Å of vacuum and a dipole correction. It was cut from the crystal's r²SCAN+rVV10 structure (indexed on a cell of 5.130, 5.234 and 5.291 Å at 90.0°, 99.1° and 90.0°), with a face of 5.291 × 7.328 Å at 96.4°. Energies are on a 2×1 k-mesh that is shifted off Γ. Levels are on a 2×2 one with Γ, which can miss a band's edge, and so are HSE06's energies, as differences from r²SCAN+rVV10's. One-shot HSE06 is HSE06's energy and levels on r²SCAN+rVV10's orbitals, without self-consistency. There is no vibrational energy, substrate or electrode. The learned potential PET-MAD, with an electrostatic term of ours, relaxed 429 arrangements of a face on 1 cut of the crystal, with the inside held, and then 48 whole films. It also relaxed 3 starts made from the forms that like films take at another thickness or strain, in a smaller cell or in a like compound. With steps from PET-MAD, r²SCAN+rVV10 relaxed 4 structures, and this is the lowest that keeps the phase. The others ended +0.11, +0.11 and +0.21 eV from it. No larger cell was searched, and no other phase unless this film or a like one fell into it. Every atom was free, with no symmetry. The other functionals' values are single points on that structure and on its crystal's. By our own marks, a film keeps its phase if at most a twentieth of its middle layers' bonds break, as few are new, and as vectors they lie within 0.42 Å of the crystal's on average. A bond that moves by over 1.2 Å counts as broken.", "known_errors": ["We have no measured energy for this sort of ending.", "The crystals' ionisation energies in HSE06, one-shot or self-consistent, against 9 from photoemission on oxides and GaN: 7% off on average (our mark is 10%), and 3 are too large in size; the changes between them are 71% off (mark 50%), and 24 of 27 go the right way. This missed our marks.", "A search with twice the effort, from another seed, found a lower form, by over 0.02 J/m², in 3 of 34 films with an ending or moved ions that keep their phase. The largest gain was 0.09 J/m², or 8% of their mean surface energy.", "The records give the forms so found, but a film with no such start may have missed as much.", "In PBEsol, Quantum ESPRESSO's energies for each area differ from VASP's by 1.1% on average, in 82 of our bare films.", "On average over the 319 of our bare ZrO2 films that had both, one-shot HSE06 differs from self-consistent HSE06 by 0.2% in the energy for each area, +0.05 eV (+0.6%) in the ionisation energy and +0.12 eV (+2.4%) in the gap."], "thickness_at_the_crystal's_density_nm": 1.46, "r²SCAN+rVV10_phase": "Of the 78 bonds that its middle has as cut, it has broken 0, and it has made 0 new. As vectors they lie 0.08 Å from the crystal's. The coordination there is 6.7. So it keeps its phase.", "energies": {"about": "The film's energy over that of its crystal and the gases, for the area of its two faces, so it's their mean. The cell takes up 3 O2, as free molecules at 0 K.", "surface_energy_J_per_m2": {"r²SCAN+rVV10": 2.237, "r²SCAN": 2.161, "PBEsol": 1.844, "LDA": 1.651, "one-shot HSE06": 2.221, "spread_as_percent_of_the_main_value": 26}, "the_compound's_usual_phase": "monoclinic (P2₁/c)", "the_film's_energy_over_that_phase's_crystal_and_the_gases_meV_per_cation": {"r²SCAN+rVV10": 672.6, "r²SCAN": 649.7, "PBEsol": 554.5, "LDA": 496.3, "one-shot HSE06": 667.7}, "coverage": "7.78 × (O added as a peroxide) per nm²", "energy_of_the_change_from_the_bare_film_eV": {"for": "each (O added as a peroxide)", "r²SCAN+rVV10": 0.421, "r²SCAN": 0.536, "PBEsol": 0.378, "LDA": 0.07, "one-shot HSE06": 0.68, "methods_agree_on_the_sign": "yes"}}, "r²SCAN+rVV10_stress": {"about": "The film's stress beyond its crystal's, as the mean of its two faces. It's positive where a face would shrink, and x is along the cell's first axis.", "surface_stress_N_per_m": {"xx": -3.1, "yy": -1.4, "xy": -0.4}}, "levels_eV": {"the_top's_vacuum_over_the_bottom's": {"r²SCAN+rVV10": 0.0, "r²SCAN": 0.0, "PBEsol": 0.0, "LDA": 0.0}, "about_the_edges": "Against the vacuum beside each face. The film's own edges are its last filled and first empty levels, wherever in the film they lie. The crystal's edges are those of the bulk, placed by the mean potential at the middle layers' cations, so they leave out surface states and confinement.", "the_film's_own_edges": {"r²SCAN+rVV10": {"top": {"ionisation_energy": 6.92, "electron_affinity": 3.59}, "bottom": {"ionisation_energy": 6.92, "electron_affinity": 3.59}, "gap": 3.33}, "one-shot HSE06": {"top": {"ionisation_energy": 7.77, "electron_affinity": 3.1}, "bottom": {"ionisation_energy": 7.76, "electron_affinity": 3.1}, "gap": 4.66}}, "the_crystal's_edges": {"r²SCAN+rVV10": {"top": {"ionisation_energy": 7.89, "electron_affinity": 3.74}, "bottom": {"ionisation_energy": 7.89, "electron_affinity": 3.74}, "gap": 4.15}, "one-shot HSE06": {"top": {"ionisation_energy": 8.62, "electron_affinity": 3.31}, "bottom": {"ionisation_energy": 8.62, "electron_affinity": 3.31}, "gap": 5.31}}, "change_in_the_crystal's_ionisation_energy_from_the_bare_film_as_the_faces'_mean": {"r²SCAN+rVV10": 1.81, "one-shot HSE06": 1.81, "methods_agree_on_the_sign": "yes"}, "a_triplet's_energy_over_this_state_in_r²SCAN+rVV10": "about 3.3. "}, "r²SCAN+rVV10_structure": {"about": "Coordinations are Hoppe's effective ones, with their weighted bond lengths. An anion's charge is Bader's, with its hydrogens'. A face's anions are those down to 1.2 Å under its outer layer of cations.", "space_group_within_0.05_A": "P-1", "its_cut_leaves_two_like_faces": true, "the_crystal": {"coordination": 6.7, "bond_A": 2.143, "bader_charge_e": 2.67, "anions": ["4 O on 3 cations at 2.10 Å, -1.31 e", "4 O on 4 cations at 2.21 Å, -1.36 e"]}, "layers_of_cations_from_the_top": {"coordination": [6.4, 7.5, 6.6, 6.7, 6.7, 6.6, 7.5, 6.4], "bond_A": [2.11, 2.171, 2.142, 2.142, 2.142, 2.142, 2.171, 2.11], "bader_charge_e": [2.62, 2.66, 2.67, 2.67, 2.67, 2.67, 2.66, 2.62]}, "spacings_between_them_A": [1.396, 2.175, 1.509, 2.131, 1.508, 2.176, 1.394], "their_changes_from_the_crystal's_percent": [-8.1, 2.6, -0.7, 0.5, -0.7, 2.7, -8.3], "each_face's_anions_and_any_foreign_ones_inside": {"top": ["2 O on 3 cations at 2.08 Å, -1.28 e", "1 O of a peroxide on 1 cation at 2.05 Å, -0.57 e", "3 O of a peroxide on 2 cations at 2.18 Å, -0.65 e", "2 O of a peroxide on 3 cations at 2.27 Å, -0.75 e"], "bottom": ["2 O on 3 cations at 2.08 Å, -1.28 e", "1 O of a peroxide on 1 cation at 2.04 Å, -0.57 e", "3 O of a peroxide on 2 cations at 2.18 Å, -0.65 e", "2 O of a peroxide on 3 cations at 2.27 Å, -0.75 e"]}, "cell_A": [[5.291, 0.0, 0.0], [-0.814, 7.283, 0.0], [0.0, 0.0, 29.3]], "fractional_positions": {"O": "0.9892 0.0584 0.7618; 0.4554 0.4020 0.7356; 0.4840 0.6000 0.7289; 0.9271 0.9400 0.7223; 0.4642 0.9514 0.7219; 0.9669 0.5058 0.7202; 0.3365 0.0417 0.6851; 0.7889 0.2328 0.6724; 0.2789 0.3498 0.6527; 0.9025 0.7347 0.6514; 0.4057 0.7271 0.6466; 0.9815 0.0436 0.6006; 0.4801 0.0329 0.5985; 0.6378 0.4298 0.5966; 0.1452 0.5282 0.5719; 0.8277 0.7613 0.5519; 0.3421 0.8567 0.5283; 0.9916 0.2429 0.5260; 0.4921 0.2537 0.5238; 0.5599 0.5498 0.4762; 0.0604 0.5605 0.4739; 0.7098 0.9466 0.4717; 0.2242 0.0421 0.4481; 0.9065 0.2751 0.4281; 0.4140 0.3737 0.4033; 0.5718 0.7704 0.4014; 0.0703 0.7597 0.3994; 0.6458 0.0763 0.3534; 0.1491 0.0686 0.3486; 0.7728 0.4537 0.3473; 0.2630 0.5706 0.3276; 0.7150 0.7617 0.3148; 0.0849 0.2975 0.2799; 0.5873 0.8520 0.2780; 0.1244 0.8634 0.2777; 0.5677 0.2034 0.2710; 0.5962 0.4015 0.2644; 0.0617 0.7450 0.2382", "Zr": "0.1016 0.2569 0.7147; 0.1734 0.7434 0.7048; 0.6409 0.4841 0.6679; 0.6868 0.9680 0.6563; 0.1743 0.8001 0.5902; 0.2660 0.2775 0.5855; 0.7134 0.0163 0.5393; 0.7941 0.4873 0.5334; 0.2579 0.3161 0.4665; 0.3387 0.7871 0.4607; 0.7857 0.5258 0.4145; 0.8773 0.0032 0.4098; 0.3647 0.8353 0.3437; 0.4107 0.3193 0.3320; 0.8779 0.0600 0.2953; 0.9503 0.5464 0.2853"}}, "run_times": ["a crystal's r²SCAN+rVV10 relaxation in VASP, with steps from PET-MAD (12 atoms): 274 s on 16 vCPUs (AMD EPYC).", "a search of the faces with the learned potential PET-MAD, 5 runs (48 to 54 atoms): 105 to 285 s each on 16 vCPUs (AMD EPYC, Intel Xeon).", "a film's r²SCAN+rVV10 relaxation in VASP, with steps from PET-MAD, 5 runs (48 to 54 atoms): 475 to 1,318 s each on 16 vCPUs (AMD EPYC).", "relaxations with the learned potential PET-MAD, 3 runs (48 to 54 atoms): 23 to 30 s each on 8 vCPUs (AMD EPYC, Intel Xeon).", "a film's single points in VASP, in r²SCAN+rVV10, r²SCAN, PBEsol and the LDA, with Bader's charges by critic2, 2 runs (48 to 54 atoms): 674 to 1,426 s each on 16 vCPUs (AMD EPYC).", "a film's r²SCAN+rVV10 single point in VASP, as a triplet (54 atoms): 1,352 s on 16 vCPUs (AMD EPYC).", "a film's one-shot HSE06 single point in VASP, after one in r²SCAN+rVV10, 2 runs (48 to 54 atoms): 578 to 1,171 s each on 16 vCPUs (AMD EPYC, Intel Xeon).", "a crystal's single points in VASP, in r²SCAN+rVV10, r²SCAN, PBEsol and the LDA, with Bader's charges by critic2 (12 atoms): 163 s on 8 vCPUs (Intel Xeon).", "a crystal's one-shot HSE06 single point in VASP, after one in r²SCAN+rVV10, 2 runs (12 atoms): 160 to 197 s each on 8 vCPUs (AMD EPYC, Intel Xeon).", "a crystal's single points in VASP, in r²SCAN+rVV10, r²SCAN, PBEsol and the LDA, with Bader's charges by critic2 (12 atoms): 179 s on 16 vCPUs (AMD EPYC).", "a film's HSE06 single point in VASP, after one in r²SCAN+rVV10 (48 atoms): 4,874 s on 32 vCPUs (AMD EPYC).", "a crystal's HSE06 single point in VASP, after one in r²SCAN+rVV10 (12 atoms): 1,028 s on 32 vCPUs (AMD EPYC).", "a molecule's r²SCAN+rVV10 relaxation in VASP, with steps from PET-MAD, and its single points in the other functionals (2 atoms): 832 s on 16 vCPUs (AMD EPYC)."]}